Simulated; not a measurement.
{"material": "amorphous SiO₂/largely crystalline HfO₂ with an oxide layer of 50% Cs and 50% Hg", "family": "dipole layers between amorphous silica and largely crystalline hafnia", "design": {"dopant": "Hg", "codopant": "Cs", "share": 50}, "added_cations_1e14_per_cm2": {"Cs": 3.63, "Hg": 3.63}, "method": "Learned potentials made this structure. NEP89 quenched the two films, and PET-MAD relaxed them, and then, with every mass set to 25 u, melted the middle of the stack at 5000 K, held it at 3200 K for 4.5 ps, cooled it to 1400 K in 9 ps and then to 100 K, and relaxed it. r²SCAN at 500 eV (PAW, Γ point, dipole correction) then relaxed it for up to 12 steps, towards 0.12 eV/Å. Atoms tagged 0 stayed where the potentials put them, and those tagged 2 moved as one body. The undoped stacks' and crystalline oxides' values were calculated beforehand in the DFT code, with the same PAW files. A threshold shift is the vacuum step of a blank, which is the same stack with a layer of HfO₂, less this stack's.", "check_against_measurements": "This method missed its check: for six elements, differences between mean shifts were 0.32 V off, where 0.25 was allowed and predicting no change gives 0.44. That supports a large change's direction, and not its size. The other quantities are unchecked. No measured shift was compared for Cs. No measured shift was compared for Hg.", "limits": "There is no silicon channel, gate metal or fixed charge, and the layer was put at the interface by hand. The potentials have no explicit long-range electrostatics. PET-MAD's energies favour large dipoles more than r²SCAN's do, so it probably exaggerates differences between layers. The slab's free faces can set its gap. The melt's height is fixed by an assumed volume for each oxide, which the added thickness mostly repeats.", "note": "This is one small glass. Its step scatters from glass to glass by 0.6 to 1.2 V, depending on the layer, so only the mean of many is a prediction. A state's shares are as the DFT code divides it among the atoms, and another division would give other shares.", "zero_of_the_shifts": "The blank only adds HfO₂ to HfO₂, which should shift nothing, yet its vacuum step lies 0.26 ± 0.05 V from that of the stack with no layer, for an unknown cause. So the zero of these shifts is unsure by about that much, and those from the blank were mostly more negative than the measured ones.", "threshold_shift_of_all_cells_V": {"mean": -1.656, "standard_error": 0.107, "cells": 99, "mean_from_the_stack_with_no_layer": -1.392}, "r2SCAN": {"vacuum_step_hafnia_less_silica_eV": 0.044, "slab_gap_eV": 1.034, "highest_filled_state_shares": {"O": 0.96, "Si": 0.0, "Hf": 0.04, "Hg": 0.0, "Cs": 0.0}, "lowest_empty_state_shares": {"O": 0.45, "Si": 0.0, "Hf": 0.02, "Hg": 0.52, "Cs": 0.0}, "threshold_shift_V": -1.688, "largest_force_left_eV_per_angstrom": 0.999, "dopants": {"Cs": {"effective_coordination_number": 6.77, "oxygen_bond_angstrom": 3.125, "share_of_its_oxygens_on_Si": 0.67, "share_of_its_oxygens_on_Hf": 0.37}, "Hg": {"effective_coordination_number": 2.29, "oxygen_bond_angstrom": 2.082, "share_of_its_oxygens_on_Si": 0.29, "share_of_its_oxygens_on_Hf": 0.57}}, "Si_O_Si_bridges": 45, "oxygens_on_one_Si": 6, "O_O_bonds": 0}, "structure_from_the_learned_potentials": {"cell_angstrom": [10.5, 10.5, 30.0], "elements": "O O O O O O Si Si Si O O O Si O Si Si Si Si O O O O O Si O O O Si O O Si O O O Si O O O Si O O Si O O O O O Si Si O Si O O O O O Si O O Si O Si O Si Si Si O O Si O O O O Hf Hf O Hf Hf O O Hf O O O Hf O O O O O O O Hf O Hf O O O O O Hf Hf O O O Hf Hf Hf O Hf O Hf O O O Hf O Hf O O O O O Hf O O O O O Hf O O Hf O Hf O O O Hf O O Hf Hf O Hg Cs O Cs O O Cs Cs Hg O O Hg O Hg", "tags": "11001100000011010001100001110101101101101100000100001011100001010101011112222112122221212122212121222122211211112112121221211112221211111111221211111111111111", "positions_angstrom": [[0.34, 8.619, 15.028], [2.847, 5.865, 10.907], [2.245, 6.961, 6.075], [9.739, 0.756, 5.289], [9.659, 1.469, 9.572], [7.647, 10.262, 9.623], [4.377, 3.445, 6.857], [8.325, 4.834, 6.637], [2.793, 5.748, 7.004], [3.972, 4.904, 6.224], [1.731, 2.239, 8.927], [9.006, 8.667, 5.616], [5.17, 8.881, 11.471], [9.91, 7.589, 17.851], [6.05, 4.673, 8.865], [8.552, 0.724, 10.533], [5.438, 9.182, 6.693], [8.047, 7.608, 6.414], [8.058, 1.578, 7.06], [1.129, 1.201, 11.229], [4.063, 8.048, 10.542], [2.16, 9.079, 7.826], [0.265, 2.458, 6.865], [9.608, 6.411, 8.648], [4.755, 3.789, 8.417], [6.992, 3.898, 9.922], [2.006, 7.159, 13.283], [0.529, 10.181, 11.413], [3.973, 8.956, 6.018], [8.666, 4.234, 11.935], [6.451, 1.424, 6.937], [7.725, 1.84, 11.34], [0.485, 5.521, 12.193], [10.213, 9.863, 7.496], [9.957, 4.823, 11.191], [0.292, 3.668, 10.443], [1.187, 9.284, 5.418], [5.386, 5.912, 9.673], [1.575, 8.575, 13.992], [9.506, 5.06, 7.75], [9.457, 5.998, 10.183], [2.089, 5.814, 12.384], [5.422, 9.258, 8.336], [1.712, 4.614, 7.476], [3.032, 2.526, 6.743], [6.487, 8.022, 6.287], [5.645, 2.652, 6.225], [3.905, 6.602, 9.864], [9.346, 2.083, 6.199], [3.34, 6.514, 8.316], [2.411, 8.58, 6.29], [6.914, 4.845, 7.484], [4.52, 9.31, 12.904], [8.411, 7.38, 8.023], [0.705, 9.41, 9.994], [9.414, 10.347, 11.622], [0.548, 2.146, 10.036], [0.404, 7.352, 8.419], [8.251, 6.157, 5.7], [1.647, 2.975, 7.498], [6.047, 0.08, 6.134], [4.492, 8.767, 14.455], [5.942, 1.275, 8.47], [7.283, 3.44, 11.479], [10.173, 9.781, 5.875], [6.053, 10.382, 9.315], [8.738, 3.546, 5.716], [6.578, 8.233, 11.522], [0.667, 8.96, 8.44], [6.132, 3.574, 12.515], [2.89, 8.999, 14.831], [5.196, 10.375, 10.668], [5.712, 4.362, 21.163], [2.113, 4.43, 23.179], [9.11, 4.424, 23.185], [0.361, 0.289, 22.887], [0.366, 7.014, 24.28], [8.851, 5.719, 18.148], [4.094, 5.146, 19.08], [7.364, 5.539, 22.9], [1.358, 1.713, 20.929], [7.364, 0.29, 22.894], [5.615, 5.87, 24.711], [0.345, 3.011, 22.696], [3.862, 1.761, 24.28], [4.465, 10.196, 18.239], [2.111, 0.621, 24.697], [2.006, 4.043, 21.019], [5.61, 3.058, 24.664], [1.926, 10.165, 20.959], [2.121, 8.314, 24.643], [3.88, 8.263, 22.692], [0.357, 1.762, 24.279], [7.844, 8.914, 16.231], [3.871, 7.016, 24.28], [4.09, 8.026, 19.942], [9.116, 8.311, 24.657], [7.068, 5.443, 19.152], [2.117, 5.874, 24.703], [2.104, 3.06, 24.646], [5.616, 9.676, 23.176], [9.683, 9.286, 16.66], [9.112, 0.616, 24.705], [3.865, 0.29, 22.885], [5.621, 8.312, 24.655], [7.459, 3.529, 20.246], [5.428, 6.745, 19.228], [5.616, 4.425, 23.188], [9.076, 9.51, 21.052], [4.054, 3.623, 20.335], [0.162, 4.924, 18.54], [6.14, 9.291, 17.364], [5.607, 0.616, 24.703], [5.569, 10.213, 21.065], [3.17, 1.757, 20.127], [7.36, 1.762, 24.287], [9.18, 4.278, 21.075], [9.112, 9.675, 23.178], [8.305, 5.779, 16.273], [9.119, 5.868, 24.709], [3.87, 3.011, 22.699], [6.803, 8.454, 19.221], [3.868, 5.538, 22.895], [9.162, 1.489, 18.339], [5.63, 2.697, 19.319], [0.332, 1.943, 19.4], [7.342, 0.295, 18.238], [9.103, 3.059, 24.663], [7.358, 3.009, 22.702], [2.114, 9.68, 23.172], [8.128, 1.587, 20.269], [0.362, 5.536, 22.894], [3.842, 9.948, 20.088], [1.326, 7.1, 20.126], [0.4, 5.368, 20.402], [5.294, 7.391, 17.404], [10.043, 9.964, 18.589], [8.398, 3.391, 18.348], [10.298, 8.325, 19.847], [4.904, 7.191, 14.502], [0.36, 8.261, 22.694], [7.368, 7.016, 24.286], [7.377, 10.174, 20.217], [7.37, 8.26, 22.697], [5.618, 3.325, 17.411], [3.871, 2.449, 11.223], [9.532, 0.824, 16.485], [2.289, 6.596, 17.155], [2.694, 4.552, 13.166], [9.278, 6.664, 20.115], [7.367, 1.492, 14.553], [8.605, 7.524, 13.106], [6.567, 6.456, 15.515], [1.201, 9.52, 12.69], [5.843, 4.015, 15.54], [4.293, 4.332, 14.346], [5.324, 9.684, 15.481], [3.44, 1.403, 16.664]]}, "structure_after_r2SCAN": {"cell_angstrom": [10.5, 10.5, 30.0], "elements": "O O O O O O Si Si Si O O O Si O Si Si Si Si O O O O O Si O O O Si O O Si O O O Si O O O Si O O Si O O O O O Si Si O Si O O O O O Si O O Si O Si O Si Si Si O O Si O O O O Hf Hf O Hf Hf O O Hf O O O Hf O O O O O O O Hf O Hf O O O O O Hf Hf O O O Hf Hf Hf O Hf O Hf O O O Hf O Hf O O O O O Hf O O O O O Hf O O Hf O Hf O O O Hf O O Hf Hf O Hg Cs O Cs O O Cs Cs Hg O O Hg O Hg", "tags": "11001100000011010001100001110101101101101100000100001011100001010101011112222112122221212122212121222122211211112112121221211112221211111111221211111111111111", "positions_angstrom": [[0.383, 8.319, 14.905], [2.901, 5.754, 10.853], [2.245, 6.961, 6.075], [9.739, 0.756, 5.289], [9.66, 1.454, 9.542], [7.646, 10.254, 9.614], [4.377, 3.445, 6.857], [8.325, 4.834, 6.637], [2.793, 5.748, 7.004], [3.972, 4.904, 6.224], [1.731, 2.239, 8.927], [9.006, 8.667, 5.616], [5.144, 8.89, 11.446], [9.915, 7.114, 17.622], [6.05, 4.673, 8.865], [8.549, 0.732, 10.506], [5.438, 9.182, 6.693], [8.047, 7.608, 6.414], [8.058, 1.578, 7.06], [1.12, 1.208, 11.228], [4.026, 8.025, 10.562], [2.16, 9.079, 7.826], [0.265, 2.458, 6.865], [9.608, 6.411, 8.648], [4.755, 3.789, 8.417], [7.018, 3.907, 9.9], [2.13, 7.152, 13.094], [0.523, 10.188, 11.411], [3.973, 8.956, 6.018], [8.679, 4.225, 11.931], [6.451, 1.424, 6.937], [7.713, 1.847, 11.306], [0.536, 5.464, 12.169], [10.213, 9.863, 7.496], [9.969, 4.809, 11.18], [0.269, 3.663, 10.394], [1.187, 9.284, 5.418], [5.414, 5.935, 9.65], [1.629, 8.476, 13.896], [9.506, 5.06, 7.75], [9.467, 5.999, 10.186], [2.144, 5.741, 12.318], [5.422, 9.258, 8.336], [1.712, 4.614, 7.476], [3.032, 2.526, 6.743], [6.487, 8.022, 6.287], [5.645, 2.652, 6.225], [3.921, 6.587, 9.852], [9.346, 2.083, 6.199], [3.34, 6.514, 8.316], [2.411, 8.58, 6.29], [6.914, 4.845, 7.484], [4.536, 9.361, 12.889], [8.411, 7.38, 8.023], [0.695, 9.412, 9.995], [9.406, 10.369, 11.615], [0.539, 2.138, 10.021], [0.404, 7.352, 8.419], [8.251, 6.157, 5.7], [1.647, 2.975, 7.498], [6.047, 0.08, 6.134], [4.506, 8.706, 14.391], [5.942, 1.275, 8.47], [7.295, 3.452, 11.453], [10.173, 9.781, 5.875], [6.053, 10.379, 9.309], [8.738, 3.546, 5.716], [6.557, 8.263, 11.473], [0.667, 8.96, 8.44], [6.107, 3.612, 12.445], [2.908, 8.901, 14.784], [5.168, 10.378, 10.643], [5.652, 3.841, 20.884], [2.049, 3.928, 22.932], [9.046, 3.922, 22.938], [0.297, -0.213, 22.64], [0.303, 6.512, 24.033], [8.845, 5.297, 17.897], [4.021, 4.583, 18.838], [7.3, 5.038, 22.653], [1.289, 1.214, 20.74], [7.3, -0.212, 22.647], [5.552, 5.368, 24.464], [0.282, 2.509, 22.449], [3.799, 1.259, 24.033], [4.292, 9.451, 18.115], [2.047, 0.119, 24.45], [1.936, 3.49, 20.751], [5.546, 2.556, 24.417], [1.806, 9.619, 20.725], [2.058, 7.812, 24.396], [3.816, 7.761, 22.445], [0.294, 1.26, 24.032], [7.821, 8.37, 16.037], [3.807, 6.514, 24.032], [3.997, 7.394, 19.713], [9.053, 7.809, 24.41], [7.009, 4.874, 18.827], [2.053, 5.372, 24.456], [2.041, 2.559, 24.399], [5.553, 9.174, 22.928], [9.667, 8.834, 16.487], [9.049, 0.114, 24.458], [3.802, -0.212, 22.638], [5.557, 7.81, 24.408], [7.43, 3.011, 20.08], [5.364, 6.152, 19.017], [5.552, 3.923, 22.941], [9.053, 9.013, 20.817], [3.938, 3.101, 20.162], [0.082, 4.414, 18.286], [6.209, 8.67, 17.194], [5.544, 0.114, 24.456], [5.489, 9.657, 20.836], [3.125, 1.205, 19.845], [7.296, 1.26, 24.04], [9.112, 3.772, 20.808], [9.048, 9.173, 22.931], [8.219, 5.349, 16.042], [9.056, 5.366, 24.462], [3.807, 2.51, 22.452], [6.764, 7.879, 19.055], [3.804, 5.036, 22.648], [9.069, 0.971, 18.161], [5.528, 2.216, 18.996], [0.212, 1.458, 19.265], [7.234, -0.269, 18.072], [9.04, 2.557, 24.416], [7.295, 2.507, 22.455], [2.051, 9.178, 22.925], [7.995, 1.058, 20.055], [0.299, 5.035, 22.647], [3.708, 9.23, 20.062], [1.289, 6.564, 19.902], [0.343, 4.85, 20.159], [5.284, 6.811, 17.198], [10.032, 9.485, 18.391], [8.267, 2.824, 18.098], [10.288, 7.83, 19.661], [4.97, 7.15, 14.314], [0.297, 7.759, 22.447], [7.305, 6.514, 24.039], [7.316, 9.614, 20.081], [7.306, 7.758, 22.45], [5.82, 3.258, 17.235], [3.877, 2.428, 11.122], [9.399, 0.346, 16.295], [2.242, 6.151, 16.903], [2.733, 4.523, 13.179], [9.231, 6.17, 19.865], [7.376, 1.129, 14.331], [8.649, 7.511, 12.871], [6.618, 6.201, 15.162], [1.19, 9.514, 12.686], [6.012, 3.676, 15.286], [4.417, 4.195, 14.206], [5.33, 9.564, 15.496], [4.459, 0.949, 17.547]]}, "run_times": ["melt and quench of 2 cells with the learned potential PET-MAD, 64 runs (158 atoms): 2,548 to 8,130 s each on 4 vCPUs (AMD EPYC, Intel Xeon).", "r²SCAN relaxation, 119 runs (158 atoms): 164 to 1,508 s each on 16 vCPUs (AMD EPYC, Intel Xeon).", "HSE06 single point, 3 runs (158 atoms): 474 to 675 s each on 16 vCPUs (AMD EPYC)."]}